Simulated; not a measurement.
{"formula": "Mn7F18", "space_group": "P-1", "property": "magnetic ground state among collinear orders", "method": {"name": "r²SCAN+U (U = 1.7 eV on Mn)", "program": "dft", "known_error": "On oxides and halides with a U in our tests, it told rightly whether a magnet has a net moment or is an antiferromagnet in 158 of 184, missed measured ordered moments by 0.3 μB on average, and gave an order to 10 of 11 that really have none. Its competing phases and elements may have used one too. Put on one zero, their energies agreed within 0.13 meV per atom in nine of ten, but about one magnetic run in fifty ended in another state."}, "notes": ["The moments are spins alone, and a site's is that within a sphere whose radius is about 0.4 of its atom's shortest bond.", "A label such as Mn1 counts that element's sites, in the structure's order.", "In our tests on five chlorides and bromides, the gap in r²SCAN with a U was up to 1.5 eV too narrow. We have tested no fluoride, whose gap may be several eV too narrow."], "caution": "Some of these results are doubtful; see the notes after them.", "structure": {"cell": {"a": 7.083, "b": 7.427, "c": 7.994, "alpha": 93.86, "beta": 95.03, "gamma": 115.08}, "sites": [["Mn", "1a", 0, 0, 0], ["Mn", "2i", 0.1699, 0.3757, 0.7009], ["Mn", "2i", 0.2018, 0.8816, 0.6868], ["Mn", "2i", 0.3952, 0.2855, 0.3828], ["F", "2i", 0.0737, 0.2428, 0.9136], ["F", "2i", 0.0805, 0.7784, 0.4358], ["F", "2i", 0.1087, 0.1417, 0.2616], ["F", "2i", 0.0984, 0.5867, 0.7344], ["F", "2i", 0.2442, -0.0051, 0.9389], ["F", "2i", 0.2665, 0.1776, 0.6209], ["F", "2i", 0.3295, 0.5078, 0.4753], ["F", "2i", 0.4411, 0.5393, 0.7997], ["F", "2i", 0.4914, 0.9017, 0.6603]], "relaxed_in": "r²SCAN+U (U = 1.7 eV on Mn)", "starting_structure": "a calculated one from the Materials Project"}, "values": {"magnetic_order": "ferromagnetic", "kind_of_order_is_decided_in_this_method": true, "net_moment_μB_per_formula_unit": 31.0, "magnetisation_T": 0.96, "site_moments_μB": {"Mn1": 3.34, "Mn2": 3.36, "Mn3": 4.11, "Mn4": 3.77, "F1": 0.05, "F3": 0.07, "F4": 0.03, "F6": 0.04, "F7": 0.03, "F8": 0.04, "F9": 0.04}, "list_of_orders": [{"order": "parallel spins", "energy_meV_per_magnetic_atom": 0}, {"order": "spins opposed in none of the Mn2–Mn4 pairs at 3.21 Å, all of the Mn1–Mn3 pairs at 3.24 Å, none of the Mn3–Mn4 pairs at 3.63 Å, none of the Mn1–Mn2 pairs at 3.67 Å and none of the Mn2–Mn3 pairs at 3.70 Å", "energy_meV_per_magnetic_atom": 1.6}, {"order": "spins opposed in none of the Mn2–Mn4 pairs at 3.21 Å, all of the Mn1–Mn3 pairs at 3.24 Å, none of the Mn3–Mn4 pairs at 3.63 Å, all of the Mn1–Mn2 pairs at 3.67 Å and none of the Mn2–Mn3 pairs at 3.70 Å", "energy_meV_per_magnetic_atom": 3.8}, {"order": "spins opposed in none of the Mn2–Mn4 pairs at 3.21 Å, none of the Mn1–Mn3 pairs at 3.24 Å, none of the Mn3–Mn4 pairs at 3.63 Å, all of the Mn1–Mn2 pairs at 3.67 Å and all of the Mn2–Mn3 pairs at 3.70 Å", "energy_meV_per_magnetic_atom": 14.5}]}, "ground_state": {"method": "r²SCAN+U", "program": "dft", "energy_above_hull_meV_per_atom": 48}, "notes_on_the_results": {"notes": ["By their coarse meshes of k-points, the list's energies can be several meV off.", "The pairs that F bridges at over 140° are Mn–F–Mn at 3.67 Å (141°) and 3.70 Å (141°).", "This is the lowest state found from 49 collinear starts. The list's distances and energies, per Mn, are from rougher runs with fewer k-points, on the structure relaxed from parallel spins. With the full k-points, and relaxed only where that promised a gain, the best other state lies 1.6 meV per Mn higher. The list leaves out further states, from +4.3 up.", "The electrons with a U may settle in several states, and this is the lowest that a search found in this cell."]}}